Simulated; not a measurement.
{"formula": "YWFe11", "space_group": "Imm2", "property": "electric field gradients and quadrupole couplings", "method": {"name": "r²SCAN", "program": "dft", "known_error": "In our tests on 74 crystals, none a known magnet or with a U, 83 quadrupole couplings lay typically 10% from the measured ones, but small ones can be far off, and in four salts with nearly degenerate d orbitals Fe's Mössbauer splittings were mostly 1.6 to 3 times too large."}, "notes": ["The gradients are for atoms at rest. Vzz is the tensor's principal value of largest size. A site's number counts its element's sites in the structure's order.", "Spin–orbit coupling is left out, which can move the gradients at and beside W. In our tests it moved some heavy elements' by next to nothing, and Bi's in Bi₂Se₃ by over half.", "We haven't compared a gradient at W with measurement, so the known error doesn't cover it.", "The gradients are those of the magnetic state, whose order, uneven filling of the orbitals or slight distortion can give a site a gradient or an asymmetry that the structure's symmetry forbids. Where it makes a site's atoms differ, the largest is given.", "The remaining notes are on the crystal's structure and ground state.", "r²SCAN puts the magnetic metals Cr, Fe and Co too low in energy beside many of their compounds, so one that has been made can seem unstable, most of all where that element is among its competing phases.", "The magnetic orders were compared without spin–orbit coupling, which is strong on W, and can change which is lowest.", "r²SCAN can give a metal moments that are too large, or that the real one lacks, and can choose the wrong order."], "caution": "Some of these results are doubtful; see the notes after them.", "structure": {"cell": {"a": 4.785, "b": 8.466, "c": 8.568}, "sites": [["Y", "2a", 0, 0, 0], ["W", "2a", 0, 0, 0.3712], ["Fe", "2a", 0, 0, 0.6499], ["Fe", "2b", 0, 0.5, 0.2752], ["Fe", "2b", 0, 0.5, 0.7365], ["Fe", "4d", 0, 0.2864, 0.5093], ["Fe", "4d", 0, 0.3565, 0.0088], ["Fe", "8e", 0.249, 0.2492, 0.7563]], "relaxed_in": "r²SCAN", "starting_structure": "a guess, made by putting other elements into another crystal's structure, and relaxing or resizing it with learned potentials"}, "values": {"sites": {"Y": {"Vzz_1e21_V_per_m2": 0.85, "asymmetry": 0.18}, "W": {"Vzz_1e21_V_per_m2": -15.0, "asymmetry": 0.84}, "Fe1": {"Vzz_1e21_V_per_m2": -1.81, "asymmetry": 0.55, "Vzz_axis": "along b"}, "Fe2": {"Vzz_1e21_V_per_m2": -4.32, "asymmetry": 0.82, "Vzz_axis": "along b"}, "Fe3": {"Vzz_1e21_V_per_m2": -5.06, "asymmetry": 0.63, "Vzz_axis": "along b"}, "Fe4": {"Vzz_1e21_V_per_m2": -5.93, "asymmetry": 0.84, "Vzz_axis": "along c"}, "Fe5": {"Vzz_1e21_V_per_m2": 1.73, "asymmetry": 0.63, "Vzz_axis": "along a"}, "Fe6": {"Vzz_1e21_V_per_m2": -3.78, "asymmetry": 0.81, "Vzz_axis": "at 28° to its shortest bond (to Fe)"}}}, "ground_state": {"method": "r²SCAN", "program": "dft", "energy_above_hull_meV_per_atom": 61, "magnetic_order": "ferrimagnetic"}, "notes_on_the_results": {"notes": ["By Löwdin's projections, Fe2's d orbitals hold 6.73 electrons, and dxy + dx²−y² − (dxz + dyz)/2 − dz² is −0.06, with z along the axis of Vzz; Fe3's d orbitals hold 6.76 electrons, and dxy + dx²−y² − (dxz + dyz)/2 − dz² is −0.07, with z along the axis of Vzz; Fe4's d orbitals hold 6.71 electrons, and dxy + dx²−y² − (dxz + dyz)/2 − dz² is −0.08, with z along the axis of Vzz. These counts move charge from anions to cations, so they compare only between sites with like neighbours, and to about 0.03 electron. A positive imbalance makes Vzz more positive, but uneven p orbitals, which aren't counted, often outweigh it.", "At Y and W, a coarser mesh of k-points may change the gradient by up to a quarter, or by 0.04 × 10²¹ V/m² where it is small.", "Where the asymmetry is near 1, Vzz's sign and axis say little."]}, "run_times": {"this_property": ["r²SCAN single point with electric field gradients, 2 runs (13 atoms, spin-polarised): 90 s (540 k-points) and 2.6 min (1,215 k-points) on 16 vCPUs (AMD EPYC).", "r²SCAN single point (13 atoms, 540 k-points, spin-polarised): 77 s on 16 vCPUs (AMD EPYC).", "Together these used 86 vCPU-minutes."]}}